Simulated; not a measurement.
{"formula": "AgCl", "space_group": "Fm-3m", "property": "the elastic constants, and the bulk, shear and Young's moduli", "method": {"name": "small strains, starting from the crystal as relaxed in rVV10", "program": "VASP 6.6.1", "run_in": "rVV10", "as_run": ["VASP strained the relaxed crystal, in rVV10."], "in_general": "The cell is strained slightly along each independent direction, its atoms are relaxed, and the elastic constants are read from the stresses, in the ground state's own method and magnetic order. The moduli are Hill's means for a dense polycrystal at 0 K. They say how a perfect crystal gives at first, and nothing of when it yields or breaks. Our DFT code, VASP or ABINIT gives the forces and stresses, and our own scripts fit the constants to them. Outside our DFT code they also relax the atoms, and they correct VASP's stress for its cutoff."}, "notes": ["VASP strained the relaxed crystal, in rVV10."], "values": {"bulk_modulus_in_GPa": 51, "shear_modulus_in_GPa": 9, "Young's_modulus_in_GPa": 24}, "structure": {"cell": {"a": 5.592}, "sites": [["Ag", "4a", 0, 0, 0], ["Cl", "4b", 0.5, 0.5, 0.5]], "relaxed_in": "rVV10", "starting_structure": "a measured one from the Crystallography Open Database"}, "notes_on_the_results": {"notes": ["Elastic constants in GPa (atoms relaxed under strains of about 1%): C₁₁ = 72.4, C₁₂ = 40.2, C₄₄ = 5.5.", "A polycrystal, by Hill's mean: bulk modulus 51.0 GPa, shear modulus 8.6 GPa, Young's modulus 24.4 GPa, Poisson's ratio 0.42."]}, "run_times": {"this_calculation": ["The learned potential PET-OMat, finite-difference Hessian to precondition DFT's relaxation, 2 runs (2 atoms): 1 s each on 4 vCPUs (AMD EPYC).", "VASP, rVV10 relaxation in a fixed cell for the elastic constants, 2 runs (2 atoms, 11×11×11 k-mesh, 1 step): 31 to 37 s each on 16 vCPUs (AMD EPYC).", "Together these used 18 vCPU-minutes."]}}